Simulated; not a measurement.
{"property": "formation energy and charge levels of a defect in a 2D semiconductor or insulator", "host": "monolayer WSe₂ (2H)", "formula": "WSe2", "defect": "Sb on a site of Se", "symbol": "Sb_Se", "series": ["Atoms on a site of Se, in monolayer WSe₂, with what is put in changing", "Monolayers with Sb on the site of an anion, with the host changing", "Sb_Se in monolayer WSe₂, with the biaxial strain changing"], "method": "Plane-wave PAW DFT in our DFT code, on a free-standing monolayer that repeats only in its plane, with no symmetry and no vibrations. r²SCAN+rVV10 made 58 rough relaxations in a cell of 48 sites at one k-point, from different sites, remade bonds, random moves and net spins, and from the lowest neutral shapes among 120 relaxations in the learned potential PET-MAD and in another. r²SCAN+rVV10 relaxed the lowest few at each charge in the main cell of 108 sites at Γ, and HSE06, which has no dispersion here, relaxed the lowest few of those, and each charge's shape at the next. r²SCAN+rVV10 also tried HSE06's lowest. rev-vdW-DF2 relaxed only r²SCAN+rVV10's lowest, or failing that HSE06's. Each of these three functionals has its own lattice, which is held. Forces were brought under 0.025 eV/Å. The charges from −2 to +2 were tried. The screened hybrid is a single point on HSE06's structure. It is r²SCAN with a share of exact exchange that follows the sheet's calculated screening, from 6% at short range to 100% at long range. Spin–orbit coupling is only in the values that name it, which are single points with any moment along the normal. Each listed charge's lowest state in the main cell was tested by our DFT code's search for lower electronic states. A charged cell is corrected to a lone defect by our own form of the dielectric-slab correction (after Komsa and others, Phys. Rev. X 4, 031044), with r²SCAN+rVV10's static polarisabilities and the far atoms' potentials.", "lab_check_and_known_error": "This kind missed its lab check for levels, sites and ionisation energies, and passed it for the type of doping. The levels were measured by tunnelling in Mo and W dichalcogenides on substrates, while these sheets are free, and are themselves uncertain by 0.1 to 0.35 eV. With spin–orbit shifts added, HSE06's one-electron levels missed 21 measured depths by 0.30 eV on average (14% of the gap, against a mark of 10%), mostly by being shallower, and ordered 87% of clearly different pairs rightly. Its charge transition levels missed 12 by 0.29 eV (15%), the screened hybrid's by 0.27 (14%), and both ordered only 55% rightly. HSE06 had the measured type of doping in 24 of 26 cases, and the site, shape or spin in 10 of 14, some of them measured on thicker crystals, and two hosts' ionisation energies missed by 3% on average. Before doubtful measurements were set aside those were 25 of 29, 10 of 15 and, for three hosts, 6%. No formation energy was checked against a measurement. In r²SCAN+rVV10, and mostly in Mo and W dichalcogenides, a cell about twice as large moved formation energies and levels by 0.02 eV on average (under 1% of the mean energy or gap), though a shallow carrier's can move by 0.2. In that functional VASP repeated 49 formation energies to 0.02 eV on average (0.7% of their mean size), and 99 levels to under 0.01 eV (0.3% of the gap). In 59 cases from across this kind, a search with three times the starts found an HSE06 state that was over 0.1 eV lower (4% of a typical gap) at 10 of 195 charges, by up to 0.85 eV, though at none in a Mo or W dichalcogenide.", "definitions": "A defect counts as named while its guests stay near their sites and no other atom leaves its own by most of a bond. Other defects of the same atoms, such as swaps, weren't searched in full. Charge transition levels are thermodynamic, between the lowest shapes and spins found at each charge, and include the weakly screened energy of charging a sheet in vacuum. Of the band gaps, only the screened hybrid's and G₀W₀'s have that energy too, so a level just beyond another method's edge (a negative depth) can be inside a free sheet's gap. The screened hybrid's depths can be a few tenths of an eV too large, as its gap is mostly wider than G₀W₀'s and lacks spin–orbit coupling. A substrate or a dielectric would narrow the gap, and make donors and acceptors shallower. A carrier spreads over the cell if its mean weight on the outer half of the atoms is over 60% of that on all. A charge that is only such a carrier isn't counted, and a method that doesn't hold a charge has no value for its levels. A defect that is positive at mid-gap acts as a donor, and one that is negative as an acceptor, while a neutral one may still be a deep trap. There two charges are given where a level lies within 0.1 eV, and a neutral defect's spread carrier counts as given up. The screening length is 2π times the in-plane polarisability. One-electron levels are Kohn–Sham eigenvalues above that method's valence band, aligned by the far atoms with no charge correction. They're among the ten bands on either side of the last filled one, less those that spread over the cell. Without spin or spin–orbit coupling each holds two electrons. HSE06's solid reservoirs have r²SCAN+rVV10's cells, which are scaled to its own minimum unless they hold layers, chains or molecules. In a limit that is rich in one of the host's elements, the monolayer sets the other's, and no further compound is considered. A method in which the monolayer is unstable against its elements has no such limits. Heights count from the bent sheet, and nearest atoms are in Å from the defect's middle, with z along the normal. Moments are Hirshfeld's. A small v is a vacancy.", "notes": ["Sb_Se(+1) has another spin within 0.05 eV in HSE06, so its spin is undecided.", "At the charge +2, HSE06 didn't hold a further hole at the defect.", "At the charge -2, r²SCAN+rVV10 didn't hold a further electron at the defect.", "In the screened hybrid the charge +1 is stable over less than 0.15 eV, which is within the method's error."], "host_values": {"lattice_constants_Å": {"HSE06": [3.287], "r²SCAN+rVV10": [3.299], "rev-vdW-DF2": [3.304]}, "bonds_in_HSE06_Å": {"W–Se": [2.52]}, "band_gap_eV": {"HSE06": 2.08, "screened hybrid": 2.58, "r²SCAN+rVV10": 1.7, "rev-vdW-DF2": 1.6, "r²SCAN+rVV10 with spin–orbit coupling": 1.41, "G₀W₀ from r²SCAN, on HSE06's structure": 2.35}, "valence_band_from_the_vacuum_eV": {"HSE06": -5.47, "screened hybrid": -5.77, "r²SCAN+rVV10": -5.34, "rev-vdW-DF2": -5.31, "r²SCAN+rVV10 with spin–orbit coupling": -5.09}, "static_screening_length_in_r²SCAN+rVV10_Å": 44.1, "formation_energy_eV_per_formula_unit": {"HSE06": -1.94, "r²SCAN+rVV10": -1.62, "rev-vdW-DF2": -1.48}}, "formation_energy_when_neutral_eV": {"from solid Sb (R-3m) and solid Se (P3_121)": {"HSE06": 2.42, "r²SCAN+rVV10": 2.37, "rev-vdW-DF2": 2.19}, "on the two limits": "They are lower bounds, since a guest's own compounds with the host's elements may form first, which can raise them by several eV.", "W-rich, with Sb from solid Sb (R-3m)": {"HSE06": 1.45, "r²SCAN+rVV10": 1.56, "rev-vdW-DF2": 1.45}, "Se-rich, with Sb from solid Sb (R-3m)": {"HSE06": 2.42, "r²SCAN+rVV10": 2.37, "rev-vdW-DF2": 2.19}}, "charge_with_the_Fermi_level_at_mid_gap": {"HSE06": "-1", "screened hybrid": "-1", "r²SCAN+rVV10": "-1", "rev-vdW-DF2": "-1"}, "charges_stable_within_the_gap": {"HSE06": [0, -1], "screened hybrid": [1, 0, -1]}, "charge_transition_levels": [{"transition": "(+1/0)", "from_the_vacuum_eV": {"HSE06": -5.65, "screened hybrid": -5.64, "r²SCAN+rVV10": -5.58, "rev-vdW-DF2": -5.56}, "above_the_valence_band_eV": {"HSE06": -0.17, "screened hybrid": 0.12, "r²SCAN+rVV10": -0.23, "rev-vdW-DF2": -0.25}, "below_the_conduction_band_eV": {"HSE06": 2.25, "screened hybrid": 2.45, "r²SCAN+rVV10": 1.94, "rev-vdW-DF2": 1.85}}, {"transition": "(0/-1)", "from_the_vacuum_eV": {"HSE06": -4.81, "screened hybrid": -4.81, "r²SCAN+rVV10": -4.8, "rev-vdW-DF2": -4.79, "r²SCAN+rVV10 with spin–orbit coupling": -4.68}, "above_the_valence_band_eV": {"HSE06": 0.66, "screened hybrid": 0.96, "r²SCAN+rVV10": 0.54, "rev-vdW-DF2": 0.52, "r²SCAN+rVV10 with spin–orbit coupling": 0.41}, "below_the_conduction_band_eV": {"HSE06": 1.41, "screened hybrid": 1.62, "r²SCAN+rVV10": 1.16, "rev-vdW-DF2": 1.08, "r²SCAN+rVV10 with spin–orbit coupling": 1.0}}], "agreement_of_the_methods": "HSE06, r²SCAN+rVV10 and rev-vdW-DF2 agree on the sign of the formation energy from the elements, and span 0.23 eV, or 10% of the largest. HSE06, screened hybrid, r²SCAN+rVV10 and rev-vdW-DF2 agree on its charge at mid-gap. From the vacuum, the 4 functionals' (+1/0) levels span 0.09 eV, or 4% of HSE06's gap. From the vacuum, the 4 functionals' (0/-1) levels span 0.02 eV, or 1% of HSE06's gap.", "states": [{"charge": 1, "method": "HSE06", "net_spin_μB": 2, "structure": "One Sb lies 0.42 Å outwards from a site of Se, with 3 W at 2.79 Å.", "largest_moments_μB": ["Sb 0.30", "W 0.20", "W 0.20", "W 0.20", "W 0.08", "W 0.08", "W 0.08"], "Bader_charges_e": ["Sb +0.14"], "one_electron_levels_in_the_gap_eV": {"HSE06": ["0.36 (×2): down, empty, 57% on W, 29% on Se, 15% on Sb"]}, "charge_correction_eV": 0.72, "nearest_atoms": ["Sb 0.00 0.00 2.07", "W 0.00 -1.85 -0.02", "W -1.61 0.92 -0.02", "W 1.60 0.92 -0.02", "Se 1.64 -2.84 1.65", "Se -1.64 2.84 1.65", "Se 1.64 2.84 1.65", "Se -1.64 -2.84 1.65", "Se 3.28 0.00 1.65", "Se -3.28 0.00 1.65", "Se 0.00 0.00 -1.71"], "next_states_found": [{"higher_by_eV": {"HSE06": 0.03}, "net_spin_μB": 0, "structure": "One Sb lies 0.40 Å outwards from a site of Se, with 3 W at 2.76 and 2.79 (×2) Å."}]}, {"charge": 0, "method": "HSE06", "net_spin_μB": 1, "structure": "One Sb lies 0.37 Å outwards from a site of Se, with 3 W at 2.75 and 2.78 (×2) Å.", "largest_moments_μB": ["W 0.22", "W 0.18", "Sb 0.18", "W 0.06", "W 0.05"], "Bader_charges_e": ["Sb +0.06"], "one_electron_levels_in_the_gap_eV": {"HSE06": ["0.53: down, empty, 53% on W, 29% on Se, 18% on Sb"], "r²SCAN+rVV10 with spin–orbit coupling": ["0.14: empty"]}, "nearest_atoms": ["Sb 0.00 0.00 2.03", "W 0.01 -1.88 0.02", "W -1.60 1.01 0.00", "W 1.60 1.00 -0.01", "Se 3.26 0.02 1.65", "Se -3.26 0.03 1.65", "Se 1.63 2.89 1.66", "Se -1.63 2.89 1.67", "Se -1.64 -2.85 1.68", "Se 0.00 0.01 -1.65", "Se 1.65 -2.85 1.68"]}, {"charge": -1, "method": "HSE06", "net_spin_μB": 0, "structure": "One Sb lies 0.31 Å outwards from a site of Se, with 3 W at 2.74 Å.", "Bader_charges_e": ["Sb -0.04"], "one_electron_levels_in_the_gap_eV": {"HSE06": ["0.16 (×2): filled, 65% on W, 27% on Se, 8% on Sb"], "r²SCAN+rVV10 with spin–orbit coupling": []}, "charge_correction_eV": 0.76, "nearest_atoms": ["Sb 0.00 0.00 1.99", "W 0.00 -1.92 0.02", "W 1.66 0.96 0.02", "W -1.66 0.96 0.02", "Se 0.00 0.00 -1.60", "Se 1.65 -2.86 1.67", "Se 3.30 0.00 1.67", "Se -1.65 -2.86 1.67", "Se -1.65 2.86 1.67", "Se 1.65 2.86 1.67", "Se -3.30 0.00 1.67"]}], "run_times": ["r²SCAN+rVV10 single point in our DFT code (48 atoms): 18 s on 4 vCPUs (AMD EPYC).", "r²SCAN+rVV10 rough relaxations of the search, up to eight in turn, in our DFT code, 15 runs (48 atoms): 20 to 3,831 s each on 4 vCPUs (AMD EPYC, Intel Xeon).", "relaxations with a learned potential, and not DFT (48 atoms): 8 s on one shared H100.", "relaxations with the learned potential PET-MAD, and not DFT (48 atoms): 129 s on 16 vCPUs (AMD EPYC).", "r²SCAN+rVV10 single point in our DFT code, 5 runs (108 atoms): 30 to 62 s each on 16 vCPUs (AMD EPYC).", "r²SCAN+rVV10 relaxation in our DFT code, 6 runs (108 atoms): 43 to 321 s each on 16 vCPUs (AMD EPYC, Intel Xeon).", "HSE06 single point in our DFT code (108 atoms): 14 s on one H200.", "HSE06 relaxation in our DFT code, 5 runs (108 atoms): 15 to 24 s each on one H200.", "HSE06 relaxation in our DFT code (108 atoms): 360 s on 16 vCPUs (AMD EPYC).", "HSE06 search for a lower electronic state in our DFT code, 3 runs (108 atoms): 48 to 53 s each on one H200.", "HSE06 search for a lower electronic state in our DFT code (108 atoms): 92 s on one H100.", "r²SCAN+rVV10 search for a lower electronic state in our DFT code, 4 runs (108 atoms): 186 to 853 s each on 16 vCPUs (AMD EPYC).", "screened hybrid single point in our DFT code (108 atoms): 24 s on one H100.", "screened hybrid single point with a search for a lower electronic state in our DFT code, 3 runs (108 atoms): 43 to 112 s each on one H200.", "rev-vdW-DF2 single point in our DFT code (108 atoms): 27 s on 16 vCPUs (AMD EPYC).", "rev-vdW-DF2 relaxation with a search for a lower electronic state in our DFT code, 3 runs (108 atoms): 50 to 137 s each on 16 vCPUs (AMD EPYC).", "r²SCAN+rVV10 spin–orbit single point in our DFT code (108 atoms): 14 s on one H100.", "r²SCAN+rVV10 spin–orbit single point with a search for a lower electronic state in our DFT code, 3 runs (108 atoms): 28 to 40 s each on one H200."]}